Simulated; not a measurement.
{"formula": "K2CaNiF6", "space_group": "Fm-3m", "property": "refractive index and optical absorption", "method": {"name": "r²SCAN+U by independent particles, moved to HSE06's gap, without excitons, local fields, phonons or spin–orbit coupling", "program": "dft", "known_error": "We have no test on magnets, and in our tests on 54 other crystals with direct gaps over 1.2 eV, it missed the refractive index measured below the gap by 3% on average."}, "notes": ["In a magnet one shift for all transitions is crude, and those within an ion's own shell, which colour many such crystals, are missing.", "The onsets share the error of HSE06's gap. In our tests on 44 magnetic insulators of 3d metals, HSE06 missed the measured gap, mostly an edge of absorption, by 0.7 eV on average, and was usually too wide.", "The remaining notes are on the crystal's structure and ground state.", "In our tests on five chlorides and bromides, the gap in r²SCAN with a U was up to 1.5 eV too narrow. We have tested no fluoride, whose gap may be several eV too narrow.", "r²SCAN+U can choose the wrong magnetic order, or give one to a crystal that really has none."], "caution": "The crystal's structure or ground state is in some doubt; see the notes after the results.", "structure": {"cell": {"a": 8.407}, "sites": [["K", "8c", 0.25, 0.25, 0.25], ["Ca", "4a", 0, 0, 0], ["Ni", "4b", 0.5, 0.5, 0.5], ["F", "24e", 0.262, 0, 0]], "relaxed_in": "r²SCAN+U (U = 2.4 eV on Ni)", "starting_structure": "a calculated one from the Alexandria database"}, "values": {"refractive_index_at_long_wavelengths": 1.45, "electronic_permittivity": 2.11, "refractive_index_at_589_nm": 1.46, "abbe_number": 92, "onset_of_direct_absorption_at_1_per_μm_eV": 6.97, "onset_above_band_gap_eV": 0.25, "onset_of_direct_absorption_at_10_per_μm_eV": 7.01, "direct_absorption_at_589_nm_per_μm": 0, "efficiency_of_an_ideal_solar_cell_0.5_μm_thick_by_direct_absorption_percent": 0.0}, "ground_state": {"method": "r²SCAN+U", "program": "dft", "energy_above_hull_meV_per_atom": 21, "magnetic_order": "antiferromagnetic", "kind_of_order_is_decided_in_this_method": false}, "notes_on_the_results": {"notes": ["Every transition is moved up by 1.09 eV, which makes the least direct gap 6.72 eV, as in HSE06. That is also its band gap, to within 0.02 eV.", "The transition across r²SCAN+U's least direct gap is forbidden or nearly so: its Kane energy 2|p|²/m is under 0.01 eV. No transition at that point up to 3.0 eV higher has a mean Kane energy of 1 eV.", "Up to 14 eV, the mean ε₂, smoothed by 0.1 eV, has 5 peaks, of which the lowest in energy and the most prominent are 0.12 at 7.0 eV, 2.2 at 9.9 eV, 2.4 at 11.8 eV and 2.5 at 12.9 eV.", "The remaining notes are on the crystal's structure and ground state.", "The magnetic order is undecided, since the lowest states are too close to rank with confidence.", "The gap depends on the order: in r²SCAN+U and on the same k-points, another state, with a net moment of 2.0 μB per formula unit, has a gap that is 0.11 eV narrower."]}, "run_times": {"this_property": ["HSE06 single point with band energies (20 atoms, 25 k-points, bands at 4 k-points, spin-polarised): 61 s on 16 vCPUs (Intel Xeon).", "r²SCAN+U single point with independent-particle optics (20 atoms, 256 k-points, 175 bands, k·p interpolation between the k-points, spin-polarised): 92 s on 16 vCPUs (Intel Xeon).", "r²SCAN+U single point with independent-particle optics (20 atoms, 256 k-points, 1 k-point for the optics, 63 empty bands, spin-polarised): 47 s on 16 vCPUs (Intel Xeon).", "Together these used 53 vCPU-minutes."]}}